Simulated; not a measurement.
{"formula": "ScInO3", "space_group": "R-3", "property": "point defect", "of": {"defect": "In vacancy"}, "method": {"name": "r²SCAN supercell at one k-point, searched from several starting structures in PBEsol, corrected for its size, and set against HSE06's band edges", "program": "VASP 6.6.1, with our DFT code for the band edges and the permittivity, and pydefect 0.10.1 for the correction", "known_error": "This sort of defect wasn't checked systematically, but donors' levels deeper than 0.1 eV were 0.4 eV from measured ones on average, and anion vacancies' 0.6 eV, and localised holes were up to 0.8 eV too deep; formation energies were 0.5 eV off for Schottky and Frenkel pairs, nearly all in halides, and a like calculation of neutral oxygen vacancies was 0.8 eV off."}, "notes": ["Charges from +3 to −3 were calculated, in a supercell of 60 atoms whose images lie 9.6 Å apart. There, at one mean-value k-point, away from Γ, VASP relaxed 56 defect structures with PBEsol, and then, with r²SCAN, the best at each charge that the defect held. A relaxation stops, often at its first step in the second functional, once it is predicted to gain under 4 meV more in the first or 8 meV in the second, and that gain is counted. One that runs out of steps may have up to 50 meV left. The size correction (after Kumagai and Oba) uses a static permittivity of 14.4 to 16.0 by axis.", "At a charge of −1 or above, the vacancy's holes can bond the anions around it in many ways. So further starting structures brought those anions together, or moved one towards the empty site. The most promising new structures, if any, were also relaxed in r²SCAN, and count where it finds them clearly lower. A still lower one isn't ruled out.", "The remaining notes are on the crystal's structure and ground state.", "The gap in r²SCAN is typically 20 to 30% too narrow, by our tests."], "caution": "Some of these results are doubtful; see the notes after them.", "structure": {"cell": {"a": 5.418, "c": 14.408}, "sites": [["Sc", "6c", 0, 0, 0.1455], ["In", "6c", 0, 0, 0.3579], ["O", "18f", 0.0082, 0.3029, 0.7519]], "relaxed_in": "r²SCAN", "starting_structure": "a calculated one from the Open Quantum Materials Database"}, "values": {"host_band_gap_eV": 4.88, "stable_charges": [2, 1, -2, -3], "further_charges_may_be_stable": true, "transition_levels": [{"charges": "+2/+1", "above_valence_band_eV": 1.21, "below_conduction_band_eV": 3.67}, {"charges": "+1/-2", "above_valence_band_eV": null, "below_conduction_band_eV": null}, {"charges": "-2/-3", "above_valence_band_eV": 1.9, "below_conduction_band_eV": 2.97, "kind": "hole localised at the defect"}], "formation_energy_with_fermi_level_at_valence_band_top_eV": {"+2": 3.17, "+1": 4.38, "0": 6.05, "-1": 7.47, "-2": 8.7, "-3": 10.6}, "formation_energy_with_fermi_level_in_mid_gap_eV": 3.29, "growth_for_these_energies": {"favours_the_defect": "most", "chemical_potentials_from_elements_at_0_K_eV": {"In": -2.98}, "in_equilibrium_with": ["the phases into which the crystal would decompose, in its place", "O₂ gas at 1000 K and 1 bar", "solid In₂O₃ from the Materials Project"]}, "opposite_growth": {"chemical_potentials_from_elements_at_0_K_eV": {"In": -0.03}, "in_equilibrium_with": ["the phases into which the crystal would decompose, in its place", "solid In₂O₃ from the Materials Project", "solid InO from Alexandria"], "adds_to_formation_energy_eV": 2.95}, "unpaired_electrons": {"+2": 1, "+1": 2, "-2": 1, "-3": 0}, "capture_of_a_carrier": {"charge_before": -2, "captures": "electron", "zero_phonon_line_eV": 2.97, "relaxation_energy_eV": 1.25, "mean_phonon_energy_meV": 56, "huang_rhys_factor": 22.1, "classical_barrier_to_nonradiative_capture_eV": 0.6, "emission_peak_if_radiative_eV": 1.73, "emission_width_at_300_K_eV": 0.7}}, "ground_state": {"method": "r²SCAN", "program": "our DFT code", "energy_above_hull_meV_per_atom": 37, "magnetic_order": "none"}, "notes_on_the_results": {"notes": ["Aligned by the mean electrostatic potential, HSE06's valence-band top lies 0.70 eV below r²SCAN's, and its conduction-band bottom 0.27 eV above r²SCAN's, whose gap is 3.91 eV with the supercell's settings. Unless it is said below, a deep level stays put while those edges move, so its depth changes by that edge's shift.", "The level (+1/−2) isn't settled, since if the localised hole comes out too deep, it comes out too near the valence band. The crossing (+1/−3) doesn't depend on that, and lies 1.55 eV above the valence-band top. At the level (−2/−3) the hole is localised on a single O (one with 1 In and 2 Sc neighbours). Its energy is taken from the orbital that it empties, in the distorted cell with that orbital filled, since r²SCAN would spread it out, and moves with the valence-band top from r²SCAN to HSE06.", "At a charge of −3, its 6 nearest O (at first 2.13 to 2.26 Å away) move about 0.2 Å outwards. At a charge of +1, with two unpaired electrons and 73% of the atoms' spin on two O, one O atom nearby moves 2.0 Å, into the empty site, and then has 1 O at 1.30 Å. At a charge of +2, with one unpaired electron and 87% of the atoms' spin on three O, one O atom nearby moves 2.1 Å, into the empty site, and then has 2 O at 1.36 to 1.39 Å. At a charge of −2 the defect has the localised hole. 74% of its orbital is on one O, with 11% on another O nearby. The first O's 2 bonds to Sc, of 1.95 to 2.07 Å, lengthen by 0.15 Å, and its bond to In, of 2.12 Å, lengthens by 0.05 Å.", "At a charge of −1 it or the atoms near it can rearrange, but the best such structure that was found misses being stable by 0.21 eV where it comes nearest: one O atom nearby moves 1.1 Å, and then has 1 O at 1.48 Å, while one other O atom moves 0.6 Å.", "These energies put the crystal 37 meV per atom above its competing phases of other formulas, so it is taken as level with them, which narrows the chemical potentials' range or fixes them.", "At a charge of −2 the defect can capture an electron from the conduction-band bottom, which frees 2.97 eV. The atoms then move, by 2.1 amu^½ Å in mass-weighted distance, and give 1.25 eV to phonons, so the emission peaks at 1.73 eV. Of that relaxation, 0.42 eV is the correction for the cell's size, mostly for the ions' polarisation beyond it. The motion and its forces are only those within the cell. By the forces that set off that motion, the phonons' mean energy is 56 meV, and so the Huang–Rhys factor is 22. That makes the band 0.63 eV wide at half its height in the cold, and 0.70 eV at 300 K. The two states' parabolas cross 0.60 eV up, which is the classical barrier to capture without light. Any error in HSE06's gap passes into these energies. Stiff modes rule the phonons' mean energy, so the Huang–Rhys factor is a lower bound. In our tests in GaN, this method's emission peaks were 0.15 to 0.9 eV too low.", "These further numbers aren't settled. A state at a charge of +3 isn't counted, since this method can't put a further, loosely held hole on the same footing as the trapped first one. If it is counted, then by r²SCAN's own states, at +3, +2, +1, 0, −1, −2 and −3, without the trapped one, (+3/+2) lies 0.16 eV above the valence-band top.", "With the Fermi level at the valence-band top, Sc on In's site and a distant vacancy of Sc together cost 0.9 eV less, so there this vacancy may turn into such a pair. By this method a hole also traps itself in the perfect crystal, by 0.43 eV, so no more than the rest of its depth binds it to the defect.", "These numbers aren't settled, and are only for information. Counted from the valence-band top, the runs put the level (+1/−2) at 1.44 eV.", "O₂ is taken as no richer than at 1000 K and 1 bar, and all else is at 0 K. With the Fermi level less than 1.34 eV below the conduction-band bottom its energy is below zero, so it would form until it had pushed the Fermi level back.", "The size correction reaches 2.4 eV, so the energy at a charge of −3 is less sure. Each charge's spin was chosen at a k-point that splits degenerate levels, and in PBEsol unless another came close there, so a higher one may be the true one. Only the nearest neighbours are listed, so longer bonds may be left out. HSE06 often makes so wide a gap too narrow, by a few tenths of an eV or, in the widest, by over 2 eV, so levels may lie further from one edge or both than is given, and one just inside the true gap may be missed. The edges' error also passes into the formation energies of charged states, and of those with a shallow or localised carrier."]}, "run_times": {"this_property": ["Our DFT code, r²SCAN single point (10 atoms, 98 k-points): 6 s on 4 vCPUs (Intel Xeon 6975P-C).", "Our DFT code, HSE06 single point with band energies (10 atoms, 50 k-points, bands at 2 k-points): 25 s on 16 vCPUs (AMD EPYC).", "Our DFT code, r²SCAN single point with band energies (10 atoms, 196 k-points, bands at 4 k-points): 4 s on 4 vCPUs (AMD EPYC 9R45).", "Our DFT code, r²SCAN DFPT Γ-point phonons, permittivity and Born charges with their ground state (10 atoms, 98 k-points, further k-points of its own for the field's response): 34 s on 4 vCPUs (Intel Xeon Platinum 8488C).", "pydefect, finite-size charge corrections, 70 runs: 2 to 4 s each on 4 vCPUs, summing to 2.8 min.", "Its runs, timed or not, include those on the perfect crystal, and any on an element, but not those behind its hull of competing phases."]}}